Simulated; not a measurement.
{"formula": "In4AlS6", "space_group": "Cc", "property": "band gap", "method": {"name": "HSE06, without phonons or spin–orbit coupling, but for the values that name the coupling", "program": "dft", "known_error": "In our tests HSE06 closed several narrow gaps, of up to 0.3 eV, and an optical one of 0.75 eV. A zero can also be false where the real crystal has a lower symmetry."}, "notes": ["The calculation keeps the crystal's symmetry, so it could miss a gap that needs orbitals or charges to order, or atoms to pair."], "values": {"band_gap_eV": 0.0, "band_gap_with_spin_orbit_eV": 0.0}, "structure": {"cell": {"a": 12.57, "b": 7.402, "c": 12.475, "beta": 106.32}, "sites": [["In", "4a", 0, 0.0157, 0], ["In", "4a", 0.0136, 0.3922, 0.7337], ["In", "4a", 0.1637, 0.3271, 0.3603], ["In", "4a", 0.3183, 0.4301, 0.6925], ["Al", "4a", 0.2655, 0.2013, 0.9515], ["S", "4a", 0.1884, 0.4225, 0.0293], ["S", "4a", 0.1929, 0.0556, 0.4989], ["S", "4a", 0.2109, 0.2016, 0.7635], ["S", "4a", 0.3754, 0.317, 0.3334], ["S", "4a", 0.4506, 0.1901, 0.0116], ["S", "4a", 0.4855, 0.3064, 0.6592]], "relaxed_in": "r²SCAN+rVV10", "starting_structure": "a calculated one from the Alexandria database"}, "ground_state": {"method": "r²SCAN+rVV10", "program": "dft", "energy_above_hull_meV_per_atom": 106, "band_gap_eV": 0.0, "magnetic_order": "none"}, "notes_on_the_results": {"notes": ["When HSE06 is made self-consistent with spin–orbit coupling, there is still no gap.", "The remaining notes are on the crystal's structure and ground state.", "The ground state's Fermi level lies about 0.7 eV above a gap of about 0.5 eV, with 2 electrons between them for every 22 atoms, and about 0.6 eV below a gap of about 0.6 eV, with 2 holes between them for every 22 atoms."]}, "run_times": {"this_property": ["HSE06 single point with band energies (22 atoms, 30 k-points, bands at 5 k-points): 63 s on 32 vCPUs (AMD EPYC).", "r²SCAN+SOC single point with band energies (22 atoms, 63 k-points, with a search for the band edges over many further k-points): 1.9 min on 16 vCPUs (AMD EPYC).", "HSE06+SOC single point with band energies (22 atoms, 30 k-points, bands at 4 k-points): 20 min on 8 vCPUs (AMD EPYC).", "r²SCAN single point (22 atoms, 18 k-points): 18 s on 4 vCPUs (AMD EPYC).", "r²SCAN single point (22 atoms, 192 k-points): 27 s on 16 vCPUs (AMD EPYC).", "r²SCAN single point with band energies (22 atoms, 96 k-points, bands at 149 k-points): 42 s on 16 vCPUs (AMD EPYC).", "Together these used 4.1 vCPU-hours."]}}